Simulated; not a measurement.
{"formula": "Ag2ZnSnS4", "space_group": "I-4", "property": "point defect", "of": {"defect": "Li on Zn's site"}, "method": {"name": "HSE06 supercell at one k-point, with the atoms held where r²SCAN left them after a search in PBEsol, and corrected for its size", "program": "VASP 6.6.1, with our DFT code for the band gap and the permittivities, and pydefect 0.10.1 for the correction"}, "notes": ["Charges from +1 to −1 were calculated, in a supercell of 48 atoms whose images lie 10.7 Å apart. There, at one mean-value k-point, away from Γ, VASP relaxed ten defect structures with PBEsol, and then, with r²SCAN, the best at each charge that the defect held. A relaxation stops, often at its first step in the second functional, once it is predicted to gain under 4 meV more in the first or 8 meV in the second, and that gain is counted. One that runs out of steps may have up to 50 meV left. The size correction (after Kumagai and Oba) uses a static permittivity of 9.5 to 9.9 by axis.", "Only the nearest neighbours are listed, so longer bonds may be left out.", "The remaining notes are on the crystal's structure and ground state.", "r²SCAN puts Cu's and Ag's filled d levels too high, so such a compound's gap is typically 0.6 to 1.1 eV too narrow, and can close."], "caution": "Some of these results are doubtful; see the notes after them.", "structure": {"cell": {"a": 5.818, "c": 10.861}, "sites": [["Ag", "2a", 0, 0, 0], ["Ag", "2c", 0, 0.5, 0.25], ["Zn", "2b", 0, 0, 0.5], ["Sn", "2d", 0, 0.5, 0.75], ["S", "8g", 0.2238, 0.2448, 0.6213]], "relaxed_in": "r²SCAN", "starting_structure": "a calculated one from the Alexandria database"}, "values": {"host_band_gap_eV": 1.63, "stable_charges": [0, -1], "transition_levels": [{"charges": "0/-1", "above_valence_band_eV": null, "below_conduction_band_eV": null}]}, "ground_state": {"method": "r²SCAN", "program": "our DFT code", "energy_above_hull_meV_per_atom": 0, "magnetic_order": "none"}, "notes_on_the_results": {"notes": ["VASP then ran HSE06 on two of the defect's structures and on the perfect cell, with the atoms held. Those are the states that were stable in r²SCAN or might become so, and the hybrid hasn't tested any other charge. The valence-band top is the perfect cell's highest level, moved by r²SCAN's step from its k-point to the true top, and the gap of 1.6 eV is HSE06's by our DFT code. These values leave out spin–orbit coupling, which hardly changes the ground state's gap.", "A carrier is widely spread in the hybrid. In so small a cell its exchange with itself and the size correction then make its level too deep, so that isn't settled. In our tests such acceptors came out 0.15 to 0.35 eV deeper than measured.", "As the Fermi level rises through the gap, the defect's charge goes from 0 to −1. (0/−1) isn't settled, and came out 0.12 eV above the valence-band top and 1.51 eV below the conduction-band bottom. No positive state was found to be stable in the gap.", "Counting from the valence-band top, the study from r²SCAN's energies, in the same gap, has (0/−1) shallow, about 0.081 eV from the valence-band top by a hydrogen-like model.", "At a charge of −1, it has 4 S at 2.39 Å, where Zn had 4 S at 2.34 Å. At a charge of 0, with one unpaired electron, it has 4 S at 2.41 Å, where Zn had 4 S at 2.34 Å.", "At a charge of 0 a carrier has a wide orbital, which in so small a cell gains up to 0.12 eV too much by exchange with itself, so it may be bound that much less."], "on_the_method": {"known_error": "Only two deep acceptors' levels were checked, which were 0.06 and 0.13 eV deeper than measured."}}, "run_times": {"this_property": ["Our DFT code, r²SCAN single point (8 atoms, 4×4×4 k-mesh): 9 s on 4 vCPUs (AMD EPYC).", "Our DFT code, HSE06 single point with band energies (8 atoms, 75 k-points, bands at 1 k-point): 49 s on 16 vCPUs (AMD EPYC).", "Our DFT code, r²SCAN single point with band energies (8 atoms, 5×5×5 k-mesh, bands at 4 k-points): 9 s on 4 vCPUs (AMD EPYC).", "Our DFT code, r²SCAN DFPT Γ-point phonons, permittivity and Born charges with their ground state (8 atoms, 128 k-points, 432-point k-mesh for the density and further k-points of its own for the field's response): 92 s on 16 vCPUs (AMD EPYC).", "pydefect, finite-size charge corrections, 10 runs: 2 to 4 s each on 4 vCPUs, summing to 27 s.", "Its runs, timed or not, include those on the perfect crystal, and the semilocal search for the defect's structures."]}}